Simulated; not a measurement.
{"formula": "Li2ZnSnSe4", "space_group": "Pc", "property": "point defect", "of": {"defect": "Sn on Zn's site"}, "method": {"name": "HSE06 supercell at one k-point, with the atoms held where r²SCAN left them after a search in PBEsol, and corrected for its size", "program": "VASP 6.6.1, with our DFT code for the band gap and the permittivities, and pydefect 0.10.1 for the correction"}, "notes": ["Charges from +2 to −2 were calculated, in a supercell of 48 atoms whose images lie 9.8 Å apart. There, at one mean-value k-point, away from Γ, VASP relaxed 19 defect structures with PBEsol, and then, with r²SCAN, the best at each charge that the defect held. A relaxation stops, often at its first step in the second functional, once it is predicted to gain under 4 meV more in the first or 8 meV in the second, and that gain is counted. One that runs out of steps may have up to 50 meV left. The size correction (after Kumagai and Oba) uses a static permittivity of 7.5 to 8.3 by axis.", "Only the nearest neighbours are listed, so longer bonds may be left out.", "The remaining notes are on the crystal's structure and ground state.", "The gap in r²SCAN is typically 20 to 30% too narrow, by our tests."], "caution": "Some of these results are doubtful; see the notes after them.", "structure": {"cell": {"a": 6.732, "b": 7.068, "c": 10.738, "beta": 128.78}, "sites": [["Li", "2a", 0, 0.1598, 0], ["Li", "2a", 0.2534, 0.335, 0.755], ["Zn", "2a", 0.7475, 0.3249, 0.2509], ["Sn", "2a", 0.4995, 0.1729, 0.5028], ["Se", "2a", 0.1166, 0.1822, 0.4982], ["Se", "2a", 0.382, 0.3277, 0.2515], ["Se", "2a", 0.6275, 0.1673, 0.0086], ["Se", "2a", 0.8689, 0.3455, 0.7507]], "relaxed_in": "r²SCAN", "starting_structure": "a measured one from the Crystallography Open Database"}, "values": {"host_band_gap_eV": 2.57, "stable_charges": [2, 1, 0, -1], "transition_levels": [{"charges": "+2/+1", "above_valence_band_eV": 1.27, "below_conduction_band_eV": 1.3}, {"charges": "+1/0", "above_valence_band_eV": 1.46, "below_conduction_band_eV": 1.12}, {"charges": "0/-1", "above_valence_band_eV": 2.56, "below_conduction_band_eV": 0.02}]}, "ground_state": {"method": "r²SCAN", "program": "our DFT code", "energy_above_hull_meV_per_atom": 0, "magnetic_order": "none"}, "notes_on_the_results": {"notes": ["VASP then ran HSE06 on five of the defect's structures and on the perfect cell, with the atoms held. Those are the states that were stable in r²SCAN or might become so, and the hybrid hasn't tested any other charge. The valence-band top is the perfect cell's highest level, moved by r²SCAN's step from its k-point to the true top, and the gap of 2.6 eV is HSE06's by our DFT code. These values leave out spin–orbit coupling, which narrows the ground state's gap by 0.10 eV.", "As the Fermi level rises through the gap, the defect's charge goes from +2 to +1, then 0, then −1. (+2/+1) lies 1.27 eV above the valence-band top and 1.30 eV below the conduction-band bottom. (+1/0) lies 1.46 eV above the valence-band top and 1.12 eV below the conduction-band bottom. (0/−1) lies 2.56 eV above the valence-band top and 0.02 eV below the conduction-band bottom.", "Counting from the valence-band top, the study from r²SCAN's energies, in the same gap, has (+2/+1) at 1.16 eV; (+1/0) at 1.41 eV; (0/−1) at 2.42 eV; (−1/−2) at 2.53 eV.", "At a charge of +2, it has 4 Se at 2.54 Å, where Zn had 4 Se at 2.46 Å. At a charge of +1, with one unpaired electron and 91% of the atoms' spin on one Sn and four Se, it has 4 Se at 2.69 to 2.72 Å, where Zn had 4 Se at 2.46 Å. At a charge of 0, it has 4 Se at 2.77 to 2.93 Å, where Zn had 4 Se at 2.46 Å, and lies 0.5 Å off the site, and one Se atom has moved 0.8 Å away from the defect's site. At a charge of −1, with one unpaired electron and 80% of the atoms' spin on one Sn and three Se, it has 4 Se at 2.69 to 2.89 Å, where Zn had 4 Se at 2.46 Å, and lies 0.7 Å off the site.", "The charge +1 is stable by only 0.09 eV, which is within this method's error, so it may not be stable at all. The level (0/−1) lies so near the conduction-band bottom that the charge −1 may not be stable. HSE06 often makes so wide a gap too narrow, by a few tenths of an eV or, in the widest, by over 2 eV, so levels may lie further from one edge or both than is given, and one just inside the true gap may be missed."], "on_the_method": {"known_error": "This sort of defect wasn't checked systematically, but donors' levels deeper than 0.1 eV were 0.3 eV from measured ones on average, and anion vacancies' 0.5 eV."}}, "run_times": {"this_property": ["Our DFT code, r²SCAN single point (16 atoms, 36 k-points): 26 s on 4 vCPUs (Intel Xeon).", "Our DFT code, HSE06 single point with band energies (16 atoms, 36 k-points, bands at 3 k-points): 4.6 min on 16 vCPUs (Intel Xeon).", "Our DFT code, r²SCAN single point with band energies (16 atoms, 54 k-points, bands at 4 k-points): 28 s on 4 vCPUs (Intel Xeon).", "Our DFT code, r²SCAN DFPT Γ-point phonons, permittivity and Born charges with their ground state (16 atoms, 36 k-points, further k-points of its own for the field's response): 2.0 min on 16 vCPUs (AMD EPYC).", "pydefect, finite-size charge corrections, 22 runs: 2 to 3 s each on 4 vCPUs, summing to 50 s.", "Its runs, timed or not, include those on the perfect crystal, and the semilocal search for the defect's structures."]}}